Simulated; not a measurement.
{"formula": "Be2Te7Cl6", "space_group": "Pnnm", "property": "point defect", "of": {"defect": "S on Cl's site", "site": ["Cl", "8h", 0.143, 0.1508, 0.1453]}, "method": {"name": "r²SCAN+rVV10 supercell at one k-point, searched from several starting structures in PBEsol, corrected for its size, and set against HSE06's band edges", "program": "VASP 6.6.1, with our DFT code for the band edges and the permittivity, and pydefect 0.10.1 for the correction", "known_error": "Twenty-four acceptors' levels were 0.26 eV from measured ones on average, and mostly too deep, and localised holes were up to 0.8 eV too deep; formation energies were 0.5 eV off for Schottky and Frenkel pairs, nearly all in halides, and a like calculation of neutral oxygen vacancies was 0.8 eV off."}, "notes": ["The remaining notes are on the crystal's structure and ground state.", "The gap in r²SCAN+rVV10 is typically 20 to 30% too narrow, by our tests.", "With spin–orbit coupling a gap in r²SCAN+rVV10 is usually too narrow, so it needn't be nearer the real one than the gap without."], "caution": "Some of these results are doubtful; see the notes after them.", "values": {"host_band_gap_eV": 1.8, "stable_charges": [1, 0, -1], "transition_levels": [{"charges": "+1/0", "above_valence_band_eV": 0.42, "below_conduction_band_eV": 1.37}, {"charges": "0/-1", "above_valence_band_eV": 0.56, "below_conduction_band_eV": 1.23, "kind": "hole localised at the defect"}], "formation_energy_with_fermi_level_at_valence_band_top_eV": {"+1": 0.57, "0": 0.99, "-1": 1.56}, "formation_energy_with_fermi_level_in_mid_gap_eV": 0.66, "growth_for_these_energies": {"chemical_potentials_from_elements_at_0_K_eV": {"S": 0.0, "Cl": -1.07}, "in_equilibrium_with": ["elemental S", "elemental Te", "solid BeCl₂ from the Materials Project"]}, "unpaired_electrons": {"+1": 0, "0": 1, "-1": 0}, "capture_of_a_carrier": {"charge_before": 0, "captures": "electron", "zero_phonon_line_eV": 1.23, "relaxation_energy_eV": 0.52, "mean_phonon_energy_meV": 13, "huang_rhys_factor": 39.5, "classical_barrier_to_nonradiative_capture_eV": 0.25, "emission_peak_if_radiative_eV": 0.71, "emission_width_at_300_K_eV": 0.39}}, "structure": {"cell": {"a": 5.427, "b": 9.772, "c": 16.58}, "sites": [["Be", "4e", 0, 0, 0.0803], ["Te", "2c", 0, 0.5, 0], ["Te", "4f", 0, 0.5, 0.2408], ["Te", "8h", 0.1689, 0.1105, 0.3699], ["Cl", "4g", 0.2437, 0.9136, 0], ["Cl", "8h", 0.143, 0.1508, 0.1453]], "relaxed_in": "r²SCAN+rVV10", "starting_structure": "a measured one from the Crystallography Open Database"}, "ground_state": {"method": "r²SCAN+rVV10", "program": "our DFT code", "energy_above_hull_meV_per_atom": 0, "magnetic_order": "none"}, "notes_on_the_results": {"notes": ["Charges from +1 to −1 were calculated, in a supercell of 60 atoms whose images lie 10.9 Å apart. There, at one mean-value k-point, away from Γ, VASP relaxed eleven defect structures with PBEsol, and then, with r²SCAN+rVV10, the best at each charge that the defect held. A relaxation stops, often at its first step in the second functional, once it is predicted to gain under 4 meV more in the first or 8 meV in the second, and that gain is counted. One that runs out of steps may have up to 50 meV left. The size correction (after Kumagai and Oba) uses a static permittivity taken as 10.2 to 19.2 by axis. In our DFT code's perturbation theory with r²SCAN a polar vibration is too near zero in frequency to fix the permittivity, and that vibration is taken as real and very soft. Of two sites it is on the one that is lowest at a charge of −1, by 0.71 eV in PBEsol. Its other charges were started only there, and on another site its levels may differ.", "Aligned by the mean electrostatic potential, HSE06's valence-band top lies 0.28 eV below r²SCAN+rVV10's, and its conduction-band bottom 0.18 eV above r²SCAN+rVV10's, whose gap is 1.34 eV with the supercell's settings. These values leave out spin–orbit coupling, which narrows the ground state's gap by 0.16 eV. Unless it is said below, a deep level stays put while those edges move, so its depth changes by that edge's shift.", "At the level (0/−1) the hole is localised on a bonded pair of Te that were 2.79 Å apart. Its energy is taken from the orbital that it empties, in the distorted cell with that orbital filled, since r²SCAN would spread it out, and moves with the valence-band top from r²SCAN to HSE06.", "At a charge of −1, it has 1 Be at 2.06 Å and 1 Te at 2.46 Å, where Cl had 1 Be at 1.98 Å. At a charge of +1, it has 1 Be at 2.17 Å and 1 Te at 2.29 Å, where Cl had 1 Be at 1.98 Å, and lies 1.3 Å off the site, and one Te atom has moved 0.9 Å off its site. At a charge of 0 the defect has the localised hole. It is shared by two Te that were already bonded, and hold 38% and 24% of its orbital. Their bond shortens from 2.79 to 2.73 Å. A bond breaks between two Te, which part from 2.92 to 3.71 Å.", "By these energies the crystal can't form from Cl₂ at 1000 K and 1 bar (−1.20 eV for Cl), so the growth that needs the least of that gas is taken, whether or not it is the best.", "At a charge of 0 the defect can capture an electron from the conduction-band bottom, which frees 1.23 eV. The atoms then move, by 10.4 amu^½ Å in mass-weighted distance, and give 0.52 eV to phonons, so the emission peaks at 0.71 eV. Of that relaxation, 0.13 eV is the correction for the cell's size, mostly for the ions' polarisation beyond it. The motion and its forces are only those within the cell. By the forces that set off that motion, the phonons' mean energy is 13 meV, and so the Huang–Rhys factor is 40. That makes the band 0.19 eV wide at half its height in the cold, and 0.39 eV at 300 K. The two states' parabolas cross 0.25 eV up, which is the classical barrier to capture without light. Any error in HSE06's gap passes into these energies. Stiff modes rule the phonons' mean energy, so the Huang–Rhys factor is a lower bound. The electron is taken from its band's edge, though by this method it first traps itself in this crystal, by 0.17 eV, which would lower the zero-phonon line by as much. In our tests in GaN, this method's emission peaks were 0.15 to 0.9 eV too low.", "With the Fermi level less than 0.24 eV below the conduction-band bottom its energy is below zero, so it would form until it had pushed the Fermi level back.", "The charge 0 is stable by only 0.07 eV, which is within this method's error, so it may not be stable at all. Only the nearest neighbours are listed, so longer bonds may be left out.", "The remaining notes are on the crystal's structure and ground state.", "The ground state's band edges weren't searched for again with spin–orbit coupling, so its gap with that may be too wide."]}, "run_times": {"this_property": ["Our DFT code, r²SCAN single point (30 atoms, 12 k-points): 20 s on 4 vCPUs (AMD EPYC).", "Our DFT code, r²SCAN single point (30 atoms, 48 k-points): 16 s on 16 vCPUs (AMD EPYC).", "Our DFT code, r²SCAN single point with band energies, 5 runs (30 atoms): from 13 s (12 k-points, bands at 15 k-points) to 25 s (12 k-points, bands at 28 k-points) on 16 vCPUs, summing to 1.8 min.", "Our DFT code, HSE06 single point with band energies (30 atoms, 8 k-points, bands at 3 k-points): 3.0 min on 32 vCPUs (Intel Xeon).", "Our DFT code, r²SCAN DFPT Γ-point phonons, permittivity and Born charges with their ground state (30 atoms, 24 k-points, further k-points of its own for the field's response): 2.6 min on 16 vCPUs (AMD EPYC).", "Our DFT code, r²SCAN DFPT Γ-point phonons with their ground state (30 atoms, 72 k-points): 9.0 min on 16 vCPUs (Intel Xeon).", "pydefect, finite-size charge corrections, 32 runs: 2 to 6 s each on 4 vCPUs (Intel Xeon), summing to 98 s.", "Its runs, timed or not, include those on the perfect crystal, and any on an element, but not those behind its hull of competing phases."]}}